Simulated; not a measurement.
{"formula": "Cs2AgPuBr6", "space_group": "Fm-3m", "property": "magnetic ground state among collinear orders", "method": {"name": "r²SCAN+rVV10", "program": "dft", "known_error": "On compounds of Ce, Yb and the actinides in our tests, it told rightly whether a magnet has a net moment or is an antiferromagnet in 29 of 41, and gave moments to 30 of 43 that have no magnetic order."}, "notes": ["The moments are spins alone, and a site's is that within a sphere whose radius is about 0.4 of its atom's shortest bond.", "The values with spin–orbit coupling rest on a further run, with no atom moved and the spins started along c. All the others leave it out. A small change in an actinide's spin doesn't show that the coupling matters little.", "A partly filled 5f shell has several states in r²SCAN, and a calculation can end in one that is up to 0.1 eV per atom above the lowest, with another gap and another ranking of the magnetic orders.", "The moments on plutonium are the spins alone, without the orbital moment, which opposes the spin and is usually as large or larger. The real moments on plutonium, and their order, may be quite different, or they may vanish. With five 5f electrons plutonium's real moment is about 1 μB at most, and with six it is zero, so a larger spin here doesn't mean a larger real moment.", "r²SCAN puts the filled 5f levels of plutonium too high and the empty ones too low, so the real gap may be much wider than r²SCAN's, as it was by 1.5 to 2 eV in our tests of three dioxides.", "With spin–orbit coupling a gap in r²SCAN+rVV10 is usually too narrow, so it needn't be nearer the real one than the gap without."], "caution": "Some of these results are doubtful; see the notes after them.", "values": {"magnetic_order": "antiferromagnetic", "kind_of_order_is_decided_in_this_method": false, "net_moment_μB_per_formula_unit": 0.0, "site_moments_μB": {"Pu": [4.79, -4.79]}, "with_spin_orbit": {"sizes_of_spin_moments_μB": {"Pu": 4.63}}, "without_it_on_the_same_k_points": {"sizes_of_spin_moments_μB": {"Pu": 4.79}}, "list_of_orders": [{"order": "the ground state's order (spins opposed in 2/3 of the Pu–Pu pairs at 7.96 Å)", "energy_meV_per_magnetic_atom": -493}, {"order": "spins opposed in half of the Pu–Pu pairs at 7.96 Å", "energy_meV_per_magnetic_atom": -188}, {"order": "parallel spins", "energy_meV_per_magnetic_atom": 0}]}, "structure": {"cell": {"a": 11.284}, "sites": [["Cs", "8c", 0.25, 0.25, 0.25], ["Ag", "4a", 0, 0, 0], ["Pu", "4b", 0.5, 0.5, 0.5], ["Br", "24e", 0.2483, 0, 0]], "relaxed_in": "r²SCAN+rVV10", "starting_structure": "a guess, made by putting other elements into another crystal's structure, and relaxing or resizing it with learned potentials"}, "ground_state": {"method": "r²SCAN+rVV10", "program": "dft", "energy_above_hull_meV_per_atom": 0}, "notes_on_the_results": {"notes": ["By their coarse meshes of k-points, the list's energies can be several meV off.", "The magnetic order is undecided, since the states that were compared may fill their orbitals differently. The values are for the one that ends lowest. Spins are opposed in 2/3 of the Pu–Pu pairs at 7.98 Å and in none at 11.28 Å. The spins form alternating (100) layers, 5.6 Å apart. With its spins parallel, the net moment is 5.00 μB per formula unit, which counts the spin outside the spheres too.", "This is the lowest state found from seven collinear starts. The list's distances and energies, per Pu, are from rougher runs with fewer k-points, on the structure to which parallel spins first relaxed. With the two compared states relaxed and with the full k-points, this state lies 390 meV per Pu below parallel spins. In the list, the states at −188 and 0 are metals.", "The starting structure's symmetry leaves electrons in a partly filled degenerate level, which this order's lower symmetry splits. Parallel spins weren't found with it split alike, so the difference between the two isn't a coupling of spins alone.", "Spin–orbit coupling, which the search of orders leaves out, splits an f shell's levels by itself, so the real crystal may gain nothing by distorting.", "In its magnetic order, a distortion shifts atoms by up to 0.01 Å, which is averaged out in the structure that is given."]}}